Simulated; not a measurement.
{"formula": "Y2Co2Ni15", "space_group": "R-3m", "property": "electric field gradients and quadrupole couplings", "method": {"name": "r²SCAN", "program": "our DFT code", "known_error": "In our tests on 74 crystals, none a known magnet or with a U, 83 quadrupole couplings lay typically 10% from the measured ones, but small ones can be far off, and in four salts with nearly degenerate d orbitals Fe's Mössbauer splittings were mostly 1.6 to 3 times too large."}, "notes": ["The gradients are for atoms at rest. Vzz is the tensor's principal value of largest size. A coupling is the size of eQVzz/h, for the isotope's tabulated quadrupole moment Q (Stone, IAEA, INDC(NDS)-0833, 2021). A site's number counts its element's sites in the structure's order.", "The gradients are those of the magnetic state, whose order, uneven filling of the orbitals or slight distortion can give a site a gradient or an asymmetry that the structure's symmetry forbids. Where it makes a site's atoms differ, the largest is given. An NQR line leaves out the hyperfine field of that order, which would split it.", "The remaining notes are on the crystal's structure and ground state.", "r²SCAN puts the magnetic metals Cr, Fe and Co too low in energy beside many of their compounds, so one that has been made can seem unstable, most of all where that element is among its competing phases.", "r²SCAN can give a metal moments that are too large, or that the real one lacks, and can choose the wrong order."], "caution": "Some of these results are doubtful; see the notes after them.", "values": {"sites": {"Y": {"Vzz_1e21_V_per_m2": 3.24, "asymmetry": 0.0}, "Co": {"Vzz_1e21_V_per_m2": 0.25, "asymmetry": 0.0, "Vzz_axis": "along c (towards a neighbouring Co)", "isotope": "59Co", "quadrupole_coupling_size_MHz": 2.5, "highest_NQR_line_MHz": 0.535}, "Ni1": {"Vzz_1e21_V_per_m2": 0.58, "asymmetry": 0.3, "isotope": "61Ni", "quadrupole_coupling_size_MHz": 2.29, "highest_NQR_line_MHz": 1.16}, "Ni2": {"Vzz_1e21_V_per_m2": -1.28, "asymmetry": 0.51, "isotope": "61Ni", "quadrupole_coupling_size_MHz": 5.0, "highest_NQR_line_MHz": 2.61}, "Ni3": {"Vzz_1e21_V_per_m2": -1.94, "asymmetry": 0.18, "isotope": "61Ni", "quadrupole_coupling_size_MHz": 7.59, "highest_NQR_line_MHz": 3.82}}}, "structure": {"cell": {"a": 8.219, "c": 11.98}, "sites": [["Y", "6c", 0, 0, 0.3412], ["Co", "6c", 0, 0, 0.0956], ["Ni", "9d", 0.5, 0, 0.5], ["Ni", "18f", 0.2937, 0, 0], ["Ni", "18h", 0.1657, 0.8343, 0.1775]], "relaxed_in": "r²SCAN", "starting_structure": "a calculated one from the Alexandria database"}, "ground_state": {"method": "r²SCAN", "program": "our DFT code", "energy_above_hull_meV_per_atom": 29, "magnetic_order": "ferromagnetic"}, "notes_on_the_results": {"notes": ["By Löwdin's projections, Co's d orbitals hold 7.73 electrons, and dxy + dx²−y² − (dxz + dyz)/2 − dz² is −0.07, with z along the axis of Vzz. These counts move charge from anions to cations, so they compare only between sites with like neighbours, and to about 0.03 electron. A positive imbalance makes Vzz more positive, but uneven p orbitals, which aren't counted, often outweigh it.", "The gradient at Ni1, Ni2 and Ni3 is less sure than the known error says. In our repeats of gradients over 0.3 × 10²¹ V/m² that passed our other checks, our DFT code's and VASP's sizes differed by over a quarter at 17 of 48 sites of Ni and 12 of 44 of Ir, against 4% of all others.", "At Y, Ni1, Ni2 and Ni3, a coarser mesh of k-points may change the gradient by up to a quarter, or by 0.04 × 10²¹ V/m² where it is small."]}, "run_times": {"this_property": ["Our DFT code, r²SCAN single point with electric field gradients, 2 runs (19 atoms, spin-polarised): 1.7 min (500 k-points) and 3.2 min (832 k-points) on 16 vCPUs (Intel Xeon).", "Our DFT code, r²SCAN single point (19 atoms, 500 k-points, spin-polarised): 2.9 min on 16 vCPUs (Intel Xeon).", "Together these used 2.1 vCPU-hours."]}}